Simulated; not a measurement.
{"material": "amorphous SiO₂/largely crystalline HfO₂ with an oxide layer of 75% Pr and 25% Sr", "family": "dipole layers between amorphous silica and largely crystalline hafnia", "design": {"dopant": "Sr", "codopant": "Pr", "share": 75}, "added_cations_1e14_per_cm2": {"Pr": 5.44, "Sr": 1.81}, "method": "Learned potentials made this structure. NEP89 quenched the two films, and PET-MAD relaxed them, and then, with every mass set to 25 u, melted the middle of the stack at 5000 K, held it at 3200 K for 4.5 ps, cooled it to 1400 K in 9 ps and then to 100 K, and relaxed it. r²SCAN in our DFT code at 500 eV (PAW, Γ point, dipole correction) then relaxed it for up to 12 steps, towards 0.12 eV/Å. Atoms tagged 0 stayed where the potentials put them, and those tagged 2 moved as one body. The undoped stacks' and crystalline oxides' values were calculated beforehand in our DFT code, with the same PAW files. A threshold shift is the vacuum step of a blank, which is the same stack with a layer of HfO₂, less this stack's. The learned potential is poor for open 4f shells, so it melted La in place of Pr, and only the DFT relaxation tells the two apart. There Pr is trivalent, with its 4f electrons held in the core, so their levels are left out of the gap.", "check_against_measurements": "This method missed its check: for six elements, differences between mean shifts were 0.32 V off, where 0.25 was allowed and predicting no change gives 0.44. That supports a large change's direction, and not its size. The other quantities are unchecked. No measured shift was compared for Pr. Measured with Sr alone, in other stacks: the most negative of five caps of unknown dose (Kirsch et al., Applied Physics Letters, 2008), whose shifts were 0.25 to 0.6 V in size (Sivasubramani et al., VLSI Symposium 2007).", "limits": "There is no silicon channel, gate metal or fixed charge, and the layer was put at the interface by hand. The potentials have no explicit long-range electrostatics. PET-MAD's energies favour large dipoles more than r²SCAN's do, so it probably exaggerates differences between layers. The slab's free faces can set its gap. The melt's height is fixed by an assumed volume for each oxide, which the added thickness mostly repeats.", "note": "This is one small glass. Its step scatters from glass to glass by 0.6 to 1.2 V, depending on the layer, so only the mean of many is a prediction. A state's shares are as our DFT code divides it among the atoms, and another division would give other shares.", "caution": "Some of these results are doubtful; see the notes after them.", "zero_of_the_shifts": "The blank only adds HfO₂ to HfO₂, which should shift nothing, yet its vacuum step lies 0.26 ± 0.05 V from that of the stack with no layer, for an unknown cause. So the zero of these shifts is unsure by about that much, and those from the blank were mostly more negative than the measured ones.", "threshold_shift_of_all_cells_V": {"mean": -0.801, "standard_error": 0.067, "cells": 128, "mean_from_the_stack_with_no_layer": -0.536}, "r2SCAN": {"vacuum_step_hafnia_less_silica_eV": -1.44, "slab_gap_eV": 4.151, "highest_filled_state_shares": {"O": 0.94, "Si": 0.01, "Hf": 0.02, "Pr": 0.01, "Sr": 0.01}, "lowest_empty_state_shares": {"O": 0.44, "Si": 0.01, "Hf": 0.11, "Pr": 0.37, "Sr": 0.06}, "threshold_shift_V": -0.119, "largest_force_left_eV_per_angstrom": 0.11, "dopants": {"Pr": {"effective_coordination_number": 5.36, "oxygen_bond_angstrom": 2.423, "share_of_its_oxygens_on_Si": 0.42, "share_of_its_oxygens_on_Hf": 0.54}, "Sr": {"effective_coordination_number": 6.6, "oxygen_bond_angstrom": 2.525, "share_of_its_oxygens_on_Si": 0.38, "share_of_its_oxygens_on_Hf": 0.54}}, "Si_O_Si_bridges": 43, "oxygens_on_one_Si": 10, "O_O_bonds": 0}, "structure_from_the_learned_potentials": {"cell_angstrom": [10.5, 10.5, 29.0], "elements": "O O Si O O O O Si Si O O Si O O O Si O O Si Si Si O O Si O O O Si O O Si Si O O O O O Si Si O O O Si Si O O Si O O Si O O O O O O O O O Si O Si Si O O O O Si Si O O Si O Hf O Hf O Hf Hf O O Hf Hf O O O O Hf O O O O O O O Hf O Hf O Hf O Hf O O Hf O O Hf O O O Hf O Hf O O O O O Hf O O O Hf O O O O Hf Hf O Hf Hf Hf O O O Hf O O O O O Hf Pr Sr Pr O Sr O Pr O Pr O O O O O Pr Pr O O O", "tags": "0111010001010011100100100000110011000100101011101110101000011010111101111122111211212222112221121111121221112222222211111211121212211212222112221111111111111111111", "positions_angstrom": [[2.293, 9.936, 7.161], [8.062, 0.586, 9.635], [5.579, 8.936, 11.371], [3.042, 5.226, 11.048], [10.026, 10.475, 7.366], [9.057, 5.986, 11.876], [7.614, 9.796, 6.058], [3.198, 8.731, 6.567], [0.568, 2.601, 8.634], [3.343, 0.911, 12.378], [9.346, 1.275, 5.269], [2.922, 9.851, 12.567], [1.461, 1.271, 8.642], [9.196, 4.045, 5.401], [2.654, 3.362, 12.911], [6.6, 6.538, 9.684], [5.358, 7.997, 15.04], [6.15, 9.936, 8.213], [1.002, 10.329, 8.061], [9.976, 5.387, 13.111], [3.392, 6.002, 7.443], [3.493, 7.612, 7.72], [7.899, 8.373, 14.839], [0.441, 7.893, 5.766], [5.853, 1.203, 6.251], [0.282, 7.858, 7.408], [1.754, 5.787, 7.51], [6.083, 5.442, 6.708], [8.14, 7.115, 9.714], [5.147, 2.726, 13.058], [0.398, 6.431, 8.218], [9.341, 2.633, 6.19], [5.7, 7.789, 10.244], [3.855, 2.89, 10.581], [2.081, 8.043, 5.495], [0.166, 2.857, 7.092], [4.703, 9.292, 6.085], [3.103, 4.142, 9.792], [6.062, 10.117, 6.597], [10.09, 9.16, 5.185], [2.397, 9.54, 14.027], [6.029, 2.026, 8.712], [2.472, 4.994, 12.583], [9.2, 10.286, 5.961], [0.698, 9.416, 9.348], [1.608, 3.701, 9.29], [0.319, 9.593, 10.887], [9.614, 5.577, 7.623], [10.091, 0.475, 11.31], [3.818, 2.438, 12.176], [9.804, 2.534, 9.656], [6.267, 6.156, 8.152], [2.968, 5.809, 13.879], [4.55, 5.86, 6.242], [1.698, 9.459, 11.628], [10.116, 6.56, 5.255], [7.469, 5.895, 5.935], [5.995, 3.833, 6.712], [8.076, 2.392, 7.17], [6.474, 0.54, 9.355], [2.706, 8.466, 16.339], [9.087, 5.544, 6.046], [8.995, 1.488, 10.617], [3.85, 4.76, 8.413], [9.788, 8.427, 11.355], [0.871, 5.06, 12.404], [4.136, 8.917, 12.066], [9.415, 7.01, 10.671], [6.465, 2.39, 7.194], [6.437, 5.247, 10.599], [0.229, 6.537, 9.805], [6.615, 7.763, 14.05], [6.49, 4.77, 20.114], [8.4, 0.812, 19.623], [4.772, 0.751, 21.805], [8.264, 2.013, 23.384], [0.038, 0.762, 15.007], [1.296, 6.254, 19.728], [2.96, 3.7, 18.352], [6.51, 3.164, 23.813], [5.034, 2.388, 18.219], [4.835, 6.373, 19.643], [10.01, 4.598, 22.282], [1.245, 2.504, 18.048], [4.771, 6.0, 21.8], [10.017, 0.722, 23.758], [1.261, 0.756, 21.801], [4.766, 7.26, 23.381], [3.031, 2.169, 19.8], [6.631, 8.649, 12.613], [10.02, 8.413, 23.811], [8.267, 8.728, 21.998], [4.769, 8.727, 21.993], [6.512, 0.139, 20.056], [10.22, 6.353, 14.373], [4.765, 2.013, 23.384], [10.065, 2.089, 19.844], [6.485, 3.828, 18.196], [6.601, 7.392, 19.617], [1.581, 10.103, 15.728], [6.639, 6.12, 13.901], [1.262, 2.013, 23.383], [1.254, 5.04, 18.124], [1.261, 3.48, 21.992], [1.263, 7.264, 23.378], [4.473, 10.272, 17.953], [3.102, 3.974, 16.296], [9.987, 3.625, 18.431], [6.521, 0.722, 23.756], [4.764, 3.474, 21.989], [3.013, 5.971, 23.743], [10.017, 9.85, 22.285], [8.26, 6.006, 21.801], [3.012, 4.594, 22.279], [8.261, 3.479, 21.994], [1.256, 6.004, 21.798], [7.992, 2.494, 18.528], [2.922, 4.87, 20.103], [8.209, 5.132, 18.078], [10.204, 8.997, 18.261], [1.338, 7.638, 18.268], [3.014, 8.41, 23.809], [3.003, 10.108, 20.11], [4.641, 0.865, 19.599], [10.028, 4.894, 20.13], [6.515, 5.971, 23.757], [9.72, 7.415, 19.436], [6.514, 8.412, 23.815], [3.133, 8.747, 18.351], [6.52, 9.846, 22.287], [8.272, 0.755, 21.803], [1.319, 1.065, 19.63], [8.168, 6.234, 19.766], [6.513, 4.597, 22.284], [8.507, 10.06, 18.048], [10.012, 3.164, 23.811], [3.014, 0.721, 23.752], [8.266, 7.26, 23.385], [3.013, 3.162, 23.809], [3.104, 7.403, 19.97], [10.134, 10.09, 20.106], [1.266, 8.73, 21.987], [10.011, 5.972, 23.753], [3.017, 9.846, 22.284], [4.946, 1.933, 15.6], [8.334, 5.349, 15.632], [1.277, 6.735, 16.001], [1.357, 10.26, 18.003], [6.415, 9.138, 17.033], [6.744, 0.623, 15.343], [8.485, 0.029, 14.15], [5.791, 10.436, 10.713], [4.635, 5.888, 15.714], [4.708, 4.982, 18.179], [9.139, 4.113, 13.626], [10.476, 8.679, 16.268], [6.255, 4.039, 16.185], [9.97, 3.786, 16.447], [1.115, 2.866, 15.217], [7.04, 4.095, 12.358], [2.72, 1.24, 15.754], [8.138, 2.086, 11.816], [4.624, 7.478, 17.87]]}, "structure_after_r2SCAN": {"cell_angstrom": [10.5, 10.5, 29.0], "elements": "O O Si O O O O Si Si O O Si O O O Si O O Si Si Si O O Si O O O Si O O Si Si O O O O O Si Si O O O Si Si O O Si O O Si O O O O O O O O O Si O Si Si O O O O Si Si O O Si O Hf O Hf O Hf Hf O O Hf Hf O O O O Hf O O O O O O O Hf O Hf O Hf O Hf O O Hf O O Hf O O O Hf O Hf O O O O O Hf O O O Hf O O O O Hf Hf O Hf Hf Hf O O O Hf O O O O O Hf Pr Sr Pr O Sr O Pr O Pr O O O O O Pr Pr O O O", "tags": "0111010001010011100100100000110011000100101011101110101000011010111101111122111211212222112221121111121221112222222211111211121212211212222112221111111111111111111", "positions_angstrom": [[2.293, 9.936, 7.161], [8.024, 0.602, 9.736], [5.572, 9.007, 11.293], [3.008, 5.318, 10.959], [10.026, 10.475, 7.366], [9.146, 5.956, 11.725], [7.614, 9.796, 6.058], [3.198, 8.731, 6.567], [0.568, 2.601, 8.634], [3.495, 1.005, 12.367], [9.346, 1.275, 5.269], [2.965, 9.97, 12.396], [1.461, 1.271, 8.642], [9.196, 4.045, 5.401], [2.913, 3.516, 12.915], [6.631, 6.601, 9.672], [5.509, 8.342, 14.818], [6.15, 9.936, 8.213], [1.002, 10.329, 8.061], [10.076, 5.511, 13.003], [3.392, 6.002, 7.443], [3.493, 7.612, 7.72], [8.071, 8.556, 14.626], [0.441, 7.893, 5.766], [5.853, 1.203, 6.251], [0.282, 7.858, 7.408], [1.754, 5.787, 7.51], [6.083, 5.442, 6.708], [8.158, 7.264, 9.709], [5.351, 2.818, 12.959], [0.398, 6.431, 8.218], [9.341, 2.633, 6.19], [5.669, 7.831, 10.191], [3.902, 2.957, 10.557], [2.081, 8.043, 5.495], [0.166, 2.857, 7.092], [4.703, 9.292, 6.085], [3.099, 4.162, 9.768], [6.062, 10.117, 6.597], [10.09, 9.16, 5.185], [2.051, 9.642, 13.66], [6.029, 2.026, 8.712], [2.542, 5.085, 12.508], [9.2, 10.286, 5.961], [0.535, 9.4, 9.278], [1.605, 3.699, 9.292], [0.418, 9.627, 10.842], [9.614, 5.577, 7.623], [10.119, 0.455, 11.344], [3.986, 2.519, 12.145], [9.808, 2.511, 9.66], [6.267, 6.156, 8.152], [2.966, 6.02, 13.751], [4.55, 5.86, 6.242], [1.965, 9.727, 11.174], [10.116, 6.56, 5.255], [7.469, 5.895, 5.935], [5.995, 3.833, 6.712], [8.076, 2.392, 7.17], [6.456, 0.557, 9.345], [2.913, 8.946, 15.998], [9.087, 5.544, 6.046], [9.026, 1.49, 10.661], [3.85, 4.76, 8.413], [9.994, 8.413, 11.41], [0.938, 4.845, 12.476], [4.198, 8.959, 12.137], [9.462, 7.096, 10.624], [6.465, 2.39, 7.194], [6.515, 5.325, 10.606], [0.269, 6.561, 9.791], [6.745, 8.038, 13.841], [6.779, 5.316, 19.777], [8.695, 1.356, 19.268], [5.078, 1.328, 21.452], [8.57, 2.59, 23.031], [0.194, 1.286, 14.841], [1.633, 6.803, 19.379], [3.246, 4.208, 18.028], [6.816, 3.741, 23.46], [5.46, 2.821, 17.959], [5.089, 6.872, 19.282], [10.316, 5.175, 21.928], [1.48, 3.048, 17.675], [5.077, 6.578, 21.446], [10.323, 1.299, 23.405], [1.567, 1.333, 21.447], [5.072, 7.837, 23.028], [3.323, 2.668, 19.403], [6.775, 8.835, 12.392], [10.326, 8.99, 23.458], [8.573, 9.306, 21.645], [5.075, 9.304, 21.639], [6.814, 0.646, 19.736], [10.41, 6.726, 13.982], [5.071, 2.59, 23.031], [10.365, 2.634, 19.521], [6.789, 4.325, 17.849], [6.868, 7.922, 19.169], [1.712, 10.521, 15.404], [6.69, 6.387, 13.704], [1.568, 2.59, 23.03], [1.785, 5.65, 17.755], [1.567, 4.057, 21.638], [1.569, 7.841, 23.025], [4.758, 10.785, 17.559], [3.49, 4.18, 16.014], [10.227, 4.188, 18.094], [6.827, 1.299, 23.402], [5.07, 4.052, 21.636], [3.319, 6.548, 23.39], [10.323, 10.427, 21.931], [8.566, 6.583, 21.448], [3.318, 5.171, 21.926], [8.567, 4.056, 21.64], [1.562, 6.581, 21.445], [8.365, 3.038, 18.128], [3.281, 5.416, 19.8], [8.477, 5.648, 17.768], [10.442, 9.51, 17.951], [1.577, 8.2, 17.965], [3.32, 8.988, 23.456], [3.282, 10.631, 19.746], [4.939, 1.336, 19.258], [10.374, 5.432, 19.742], [6.821, 6.548, 23.404], [9.966, 7.952, 19.133], [6.82, 8.989, 23.461], [3.392, 9.248, 17.957], [6.826, 10.423, 21.934], [8.578, 1.332, 21.449], [1.587, 1.59, 19.26], [8.419, 6.781, 19.424], [6.819, 5.174, 21.93], [8.753, 10.582, 17.746], [10.318, 3.742, 23.458], [3.32, 1.298, 23.398], [8.572, 7.838, 23.032], [3.319, 3.739, 23.456], [3.394, 7.951, 19.632], [10.421, 10.642, 19.767], [1.572, 9.307, 21.634], [10.317, 6.549, 23.4], [3.323, 10.423, 21.931], [5.181, 2.209, 15.503], [8.533, 6.026, 15.405], [1.414, 7.174, 15.656], [1.581, 10.782, 17.639], [6.691, 9.491, 16.76], [7.014, 0.916, 15.143], [8.76, 0.304, 13.962], [5.659, 10.509, 10.642], [4.844, 6.181, 15.42], [4.999, 5.441, 17.829], [9.162, 4.389, 13.693], [10.582, 9.115, 15.963], [6.537, 4.468, 15.87], [10.474, 4.734, 16.183], [1.395, 3.287, 15.024], [7.193, 4.214, 12.393], [2.971, 1.516, 15.305], [8.283, 2.111, 11.931], [4.832, 7.921, 17.514]]}, "notes_on_the_results": {"known_limit": "Where our DFT code holds a lanthanide's 4f shell in the core, it uses pslibrary's PAW files with an added f projector. That projector was set by agreement with VASP, so a repeat in VASP isn't wholly independent. "}, "run_times": ["melt and quench of 2 cells with the learned potential PET-MAD, 64 runs (163 atoms): 2,326 to 5,967 s each on 4 vCPUs (AMD EPYC, Intel Xeon).", "r²SCAN relaxation in our DFT code, 128 runs (163 atoms): 181 to 1,067 s each on 16 vCPUs (AMD EPYC, Intel Xeon).", "HSE06 single point in our DFT code, 4 runs (163 atoms): 485 to 1,467 s each on 16 vCPUs (AMD EPYC, Intel Xeon)."]}